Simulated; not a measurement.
{"formula": "La3RhIn3Sn2", "space_group": "P-62m", "property": "phonon-limited electrical resistivity", "method": {"name": "An attempt at harmonic phonons and their coupling to the electrons by linear response in r²SCAN, without spin–orbit coupling, and then at the Boltzmann equation, whose result our own script scales to the converged plasma energy", "program": "dft"}, "notes": ["The DFT code relaxed the crystal again in r²SCAN, where its volume is the same. Linear response gave its harmonic phonons and their coupling to the electrons, on a mesh that stands for a supercell 14 Å wide. The electrons' smearing of 0.4 eV, with which the phonons were calculated, can hide a weak charge-density wave. For the sums over the Fermi surface, the phonons and their coupling were interpolated onto a much denser mesh."], "caution": "Some of these results are doubtful; see the notes after them.", "structure": {"cell": {"a": 7.767, "c": 4.626}, "sites": [["La", "3f", 0.3899, 0, 0], ["Rh", "1a", 0, 0, 0], ["In", "3g", 0.7718, 0, 0.5], ["Sn", "2d", "1/3", "2/3", 0.5]], "relaxed_in": "r²SCAN", "starting_structure": "a calculated one from the Alexandria database"}, "values": {"resistivity_300K_microohm_cm": null}, "ground_state": {"method": "r²SCAN", "program": "dft", "energy_above_hull_meV_per_atom": 0, "magnetic_order": "none"}, "notes_on_the_results": {"notes": ["No value is given. Its Fermi surface has features that are too fine for the mesh. There were 3 runs, in which the phonons' mesh, the k-points and the Fermi surface's mesh stood for supercells of the following widths. At 14, 28 and 83 Å, the Fermi surface wasn't well resolved, and λ was 0.36. At 14, 28 and 111 Å, the same happened. At 14, 28 and 167 Å, the same happened. No larger mesh was tried, by our limits on a calculation's memory and time.", "The run's numbers follow all the same. They may be far off.", "By the Boltzmann equation, phonons give a perfect crystal 63.4 μΩ cm at 300 K, as the inverse of its mean conductivity. It is 75.8 in the plane of a and b, and 47.9 along c.", "Carriers, in r²SCAN: a plasma energy of 2.43 eV, 0.43 states per eV per atom at the Fermi level, and a root mean square speed of 0.37 × 10⁶ m/s. The plasma energy is a root mean square over directions. It is 2.19 in the plane of a and b, and 2.84 along c. The density of states is averaged over much less than 0.1 eV, and a mean over that range differs from it.", "Scattering: λ = 0.36, and λ_tr = 0.39 with each collision counted by how much it turns the current. Half of λ_tr comes from phonons under 13.5 meV. The lifetime, by Drude's formula, is 13.1 fs.", "In μΩ cm, the resistivity is 1207 λ_tr over the square of the plasma energy in eV, times 0.98 for how fully 300 K excites the phonons, and times 0.82 for the rest: the current favours the states that scatter least, and the bands change within kT of the Fermi level. With only the temperature and the phonons' excitation changed, as in Ziman's formula, it rises by 0.348% per K at 300 K, and falls to 12.1 μΩ cm at 77 K, where that formula errs high. Half of the resistivity at 77 K comes from phonons under 12.2 meV.", "The mean free path, weighted by the current, is 6.68 nm. A square wire 8 nm wide along c, the best of three directions at right angles, would have 67.9 μΩ cm, if its walls scatter every electron diffusely. Wires in other directions may differ: in our two tests on cubic metals, they gave up to 7% more in NiAl, and about twice as much in ReO₃.", "By Drude's formula, the resistivity is scaled from the plasma energy on the Fermi surface's mesh to the converged one. The mean free path isn't scaled, and its change with the mesh isn't given. With an eighth of the points on the mesh for the Fermi surface, the resistivity comes out within 1%, and the wire's differs by under 1%. The density of states on the mesh for the Fermi surface is 10% above the converged one, so λ is probably about as much too high. The figure that is given for the states at the Fermi level is the converged one, and not the mesh's. These numbers are from the run at 14, 28 and 167 Å. At q = (0, 0, 0.5) and q = (0.5, 0, 0.5) in the reciprocal axes of the cell that is given, where a distortion would double the primitive cell, the phonons are merely interpolated, so an instability there could be missed."], "on_the_method": {"known_error": "In our tests it gave 0.35 to 1.6 times the measured resistivities of 37 compounds, and typically 0.85 times. Those runs had passed the checks that this one failed."}}, "run_times": {"this_property": ["r²SCAN single point, 2 runs (9 atoms): 14 s (45 k-points) and 32 s (539 k-points) on 4 vCPUs (Intel Xeon).", "r²SCAN relaxation (9 atoms, 200 k-points, 2 steps): 44 s on 4 vCPUs (Intel Xeon).", "r²SCAN DFPT electron–phonon coupling with its ground state, Boltzmann resistivity and Eliashberg equations, 3 runs (9 atoms, 96 k-points, 12-point q-mesh): from 13 min (6,144-point fine k- and q-mesh) to 16 min (20,736-point fine k- and q-mesh) on 60 vCPUs (Intel Xeon), summing to 42 min.", "Together these used 42 vCPU-hours."]}}